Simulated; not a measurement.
{"formula": "C6H12N2O5", "space_group": "C2/c", "property": "electric field gradients and quadrupole couplings", "method": {"name": "r²SCAN+rVV10", "program": "dft", "known_error": "In our tests on 74 crystals, 83 quadrupole couplings of various elements lay typically 10% from the measured ones, and within 25% four times in five, though small ones can be far off."}, "notes": ["The gradients are for atoms at rest. Vzz is the tensor's principal value of largest size. A coupling is the size of eQVzz/h, for the isotope's tabulated quadrupole moment Q (Stone, IAEA, INDC(NDS)-0833, 2021). A site's number counts its element's sites in the structure's order.", "Our tests had no ²H, and no ¹⁴N in a molecule. Where water or a CH₃, NH₃ or NH₄ group turns, a measured coupling is an average, and can be far smaller.", "The remaining notes are on the crystal's structure and ground state.", "In a crystal of molecules, the gap in r²SCAN+rVV10 was typically 35 to 45% narrower than by G₀W₀ in our tests."], "caution": "Some of these results are doubtful; see the notes after them.", "values": {"sites": {"C1": {"Vzz_1e21_V_per_m2": 3.77, "asymmetry": 0.19}, "C2": {"Vzz_1e21_V_per_m2": 4.93, "asymmetry": 0.12}, "C3": {"Vzz_1e21_V_per_m2": -2.54, "asymmetry": 0.86}, "H1": {"Vzz_1e21_V_per_m2": 2.6, "asymmetry": 0.07, "isotope": "2H", "quadrupole_coupling_size_MHz": 0.18, "highest_NQR_line_MHz": 0.138}, "H2": {"Vzz_1e21_V_per_m2": 3.59, "asymmetry": 0.16, "isotope": "2H", "quadrupole_coupling_size_MHz": 0.248, "highest_NQR_line_MHz": 0.196}, "H3": {"Vzz_1e21_V_per_m2": 2.55, "asymmetry": 0.09, "isotope": "2H", "quadrupole_coupling_size_MHz": 0.177, "highest_NQR_line_MHz": 0.136}, "H4": {"Vzz_1e21_V_per_m2": 3.03, "asymmetry": 0.19, "isotope": "2H", "quadrupole_coupling_size_MHz": 0.21, "highest_NQR_line_MHz": 0.167}, "H5": {"Vzz_1e21_V_per_m2": 2.74, "asymmetry": 0.07, "isotope": "2H", "quadrupole_coupling_size_MHz": 0.189, "highest_NQR_line_MHz": 0.145}, "H6": {"Vzz_1e21_V_per_m2": 2.7, "asymmetry": 0.08, "isotope": "2H", "quadrupole_coupling_size_MHz": 0.186, "highest_NQR_line_MHz": 0.143}, "O1": {"Vzz_1e21_V_per_m2": -19.3, "asymmetry": 0.84, "isotope": "17O", "quadrupole_coupling_size_MHz": 12.0, "highest_NQR_line_MHz": 3.24}, "O2": {"Vzz_1e21_V_per_m2": 15.9, "asymmetry": 0.67, "isotope": "17O", "quadrupole_coupling_size_MHz": 9.81, "highest_NQR_line_MHz": 2.74}, "O3": {"Vzz_1e21_V_per_m2": -12.4, "asymmetry": 0.69, "isotope": "17O", "quadrupole_coupling_size_MHz": 7.68, "highest_NQR_line_MHz": 2.14}, "N": {"Vzz_1e21_V_per_m2": -7.56, "asymmetry": 0.37, "Vzz_axis": "at 84° to the line to its nearest atom, an H", "isotope": "14N", "quadrupole_coupling_size_MHz": 3.74, "highest_NQR_line_MHz": 3.15}}}, "structure": {"cell": {"a": 13.913, "b": 4.997, "c": 11.844, "beta": 99.96}, "sites": [["C", "8f", 0.0658, 0.0659, 0.1999], ["C", "8f", 0.1438, 0.1086, 0.6666], ["C", "8f", 0.1634, 0.4596, 0.5409], ["H", "8f", 0.0256, 0.1712, 0.1249], ["H", "8f", 0.0494, 0.3863, 0.926], ["H", "8f", 0.1014, 0.2141, 0.2619], ["H", "8f", 0.1626, 0.2294, 0.9329], ["H", "8f", 0.1775, 0.2314, 0.7385], ["H", "8f", 0.2002, -0.013, 0.638], ["O", "4e", 0, 0.9054, 0.25], ["O", "8f", 0.1003, 0.2813, 0.5736], ["O", "8f", 0.2491, 0.4727, 0.5885], ["N", "8f", 0.1222, 0.3866, 0.9535]], "relaxed_in": "r²SCAN+rVV10", "starting_structure": "a measured one from the Crystallography Open Database"}, "ground_state": {"method": "r²SCAN+rVV10", "program": "dft", "energy_above_hull_meV_per_atom": 166, "magnetic_order": "none"}, "notes_on_the_results": {"notes": ["By Löwdin's projections, N's p orbital along the axis of Vzz holds 1.68 electrons, and the two across it 1.29 each on average. These counts move charge from anions to cations, so they compare only between sites with like neighbours, and to about 0.03 electron. In our tests such counts followed large changes of a gradient, but not always those of about 10%.", "Where the asymmetry is near 1, Vzz's sign and axis say little.", "The remaining notes are on the crystal's structure and ground state.", "Its volume ends 9% smaller than in the measured structure from which it began. The calculation leaves out thermal and zero-point expansion."]}, "run_times": {"this_property": ["r²SCAN+rVV10 single point with electric field gradients (50 atoms, 108 k-points): 12 s on 16 vCPUs (AMD EPYC).", "r²SCAN+rVV10 single point (50 atoms, 108 k-points): 23 s on 16 vCPUs (AMD EPYC).", "Together these used 9.3 vCPU-minutes."]}}